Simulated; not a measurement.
{"formula": "Zr2Ti3Bi2", "space_group": "C2/m", "property": "magnetic ordering temperature, exchange couplings and magnons", "method": {"name": "r²SCAN linear response, with a classical Monte Carlo", "program": "The DFT code and UppASD 6.0.2"}, "notes": ["The spins are turned slightly, with all the electrons free to relax, and the energy is mapped on E = −Σ J e·e over pairs of unit vectors, so a positive J favours parallel spins.", "The model leaves out anisotropy, which can hold a collinear order against a small gain.", "The Curie–Weiss temperature is much rougher than an ordering temperature, and can have the wrong sign where couplings compete.", "A coupling's neighbours are the number of such pairs that an atom of its first site has, on average.", "An element's sites are numbered as they come in the structure.", "The values leave out spin–orbit coupling.", "The remaining notes are on the crystal's structure and ground state.", "r²SCAN can give a metal moments that are too large, or that the real one lacks, and can choose the wrong order."], "caution": "Some of these results are doubtful; see the notes after them.", "values": {"neel_temperature_K": null, "mean_field_temperature_K": null, "curie_weiss_temperature_K": -171, "model_keeps_the_order": false, "magnon_bandwidth_meV": null, "mean_spins_with_what_they_induce_μB": {"Ti1": 1.41, "Ti2": 1.12}, "chief_couplings": [{"pair": "Ti2–Ti2", "distance_Å": 3.05, "neighbours": 1, "spins": "opposed", "J_meV": -89.8}, {"pair": "Ti2–Ti2", "distance_Å": 3.28, "neighbours": 1, "spins": "opposed", "J_meV": -4.4}, {"pair": "Ti2–Ti2", "distance_Å": 3.28, "neighbours": 1, "spins": "parallel", "J_meV": 2.9}, {"pair": "Ti2–Ti2", "distance_Å": 3.91, "neighbours": 2, "spins": "opposed", "J_meV": -18.7}, {"pair": "Ti2–Ti2", "distance_Å": 4.96, "neighbours": 1, "spins": "parallel", "J_meV": 11.6}, {"pair": "Ti2–Ti2", "distance_Å": 4.96, "neighbours": 1, "spins": "parallel", "J_meV": 6.1}, {"pair": "Ti1–Ti2", "distance_Å": 3.19, "neighbours": 2, "spins": "opposed", "J_meV": -13.5}, {"pair": "Ti1–Ti2", "distance_Å": 4.79, "neighbours": 2, "spins": "parallel", "J_meV": 9.7}, {"pair": "Ti1–Ti2", "distance_Å": 5.05, "neighbours": 2, "spins": "parallel", "J_meV": 5.1}, {"pair": "Ti1–Ti2", "distance_Å": 5.05, "neighbours": 2, "spins": "parallel", "J_meV": 3.8}, {"pair": "Ti1–Ti2", "distance_Å": 6.19, "neighbours": 4, "spins": "opposed", "J_meV": -5.8}, {"pair": "Ti1–Ti1", "distance_Å": 3.91, "neighbours": 2, "spins": "opposed", "J_meV": 3.5}]}, "structure": {"cell": {"a": 10.845, "b": 3.914, "c": 7.545, "beta": 107.75}, "sites": [["Zr", "4i", 0.4091, 0, 0.2645], ["Ti", "2a", 0, 0, 0], ["Ti", "4i", 0.1227, 0, 0.4416], ["Bi", "4i", 0.3171, 0, 0.8098]], "relaxed_in": "r²SCAN", "starting_structure": "a calculated one from the Alexandria database"}, "ground_state": {"method": "r²SCAN", "program": "dft", "energy_above_hull_meV_per_atom": 78, "magnetic_order": "antiferromagnetic"}, "notes_on_the_results": {"notes": ["The state that began with all its spins parallel has moments of quite other sizes, and lies 45 meV per spin above this order in r²SCAN, which is far less than in the model. So its spins don't follow the model, and none of these values can be relied on.", "In this calculation it is a metal.", "All of one atom's couplings add up to: Ti1 +98.1, Ti2 +193 meV. In such a sum each counts as positive where it favours this order. The model fades them out between 12 and 24 Å, and each sum is of the faded ones, though the chief couplings are given whole. Pairs that the crystal's symmetry relates have different couplings in this order, which no Heisenberg model on a rigid lattice would give. One cause may be that the order strains the cell, so that the pairs' lengths differ from those listed by up to 0.02 Å. The couplings are therefore averaged for all but the magnons, and then add up to: Ti1 +88.8, Ti2 +182 meV. In the model, parallel spins lie 105 meV per spin above this order, with the structure held.", "Cooled in UppASD, the model ends in a spiral or canted state, 0.12 meV per spin below this order. That gain is 0.2% of the cooled state's energy. In that state the Ti1–Ti2 pairs at 5.27 Å that are parallel in this order have a mean cosine of −0.12, and the Ti1–Ti2 pairs at 5.27 Å that are opposed in this order have a mean cosine of +0.11.", "In a classical Monte Carlo (UppASD) the cooled state orders at 274 K, against 642 K in mean field. Since that state isn't the collinear order that was calculated, neither of its temperatures is given as a value. Couplings from small turns may not hold so far from the calculated order, so they suggest only that turning some spins would lower it. In one direction its order has next to no stiffness, since its layers or chains are hardly coupled or since couplings cancel, and a lone layer or chain of such spins never quite orders. So the Monte Carlo's figure is only an estimate: the temperature at which the order spreads across the finite sample that was simulated, or across one of its layers. Whether and where the real crystal orders would depend on its anisotropy and on quantum fluctuations, which are left out.", "The response is on a k-mesh of 360 points, with a smearing of 0.1 eV.", "A metal's distant couplings converge slowly. In our test on 142 metals of up to 16 atoms, by the force theorem, a k-mesh 1.5 times as fine, with the couplings faded out by 36 Å, changed the mean-field temperature by a median 1%. It changed those stiffnesses and magnon speeds that we would give as values by a median 3%, and one in ten by over 14%, and it reversed the order's stability against small turns in 9 of the metals.", "The remaining notes are on the crystal's structure and ground state.", "In its magnetic order, a distortion shifts atoms by up to 0.02 Å, which is averaged out in the structure that is given."]}, "run_times": {"this_property": ["r²SCAN single point (14 atoms, 60 k-points, spin-polarised, light settings): 8 s on 16 vCPUs (AMD EPYC).", "r²SCAN single point with exchange couplings (14 atoms, 360 k-points, spin-polarised): 33 min on 16 vCPUs (Intel Xeon).", "UppASD, classical Heisenberg Monte Carlo temperature scan with the model's ground state and spin waves (6 spins and 3,438 couplings per cell, supercells of some thousands of spins): 17 min on 2 vCPUs (AMD EPYC).", "Together these used 9.3 vCPU-hours."]}}